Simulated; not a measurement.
{"step": "Cu(hfac)(vtms)* → Cu(vtms)* + hfac*", "covered_by": "CH3CH(CH2)CH3*, 3 in the cell, or 1.6 a nm²", "abbreviations": {"CH3CH(CH2)CH3": "isobutyl, C4H9", "vtms": "vinyltrimethylsilane, SiC5H12", "hfac": "hexafluoroacetylacetonate, C5HO2F6"}, "face": "θ-CuAl₂(001)", "about": "Part of a network of reactions for the thermal atomic layer deposition of CuAl2 on itself. The slab was cut from the crystal at rev-vdW-DF2's lattice (a = 6.044, c = 4.870 Å), and is 7.1 Å thick, with its lowest 55% of atoms held and Al outermost. In rev-vdW-DF2 it had the lowest surface energy of 29 endings of 9 low-index faces that aren't polar, each in its smallest cell, at chemical potentials midway between those of the film's equilibria with its two neighbouring solids. In rev-vdW-DF2's tests of this slab with Cl, CO and an adatom, a finer k-mesh than the energies' moved an energy of adsorption by up to 0.07 eV (5.8%), a wider cell (where the site was the same) by 0.02 eV (1.8%), and more held layers by 0.10 eV (8.0%), where the percentages are of those energies' mean size. The film is taken to be this form of the crystal, though it may grow in another, or be amorphous.", "method": "Plane-wave PAW DFT in our DFT code. rev-vdW-DF2 made the structures and vibrations, from starts that learned potentials proposed, and r²SCAN+rVV10, optB88-vdW and RPBE are single points on those structures. optB88-vdW is close kin to rev-vdW-DF2, so their agreement shows little. RPBE has no dispersion, so it binds large fragments too weakly, to the slab and to each other. A star marks what is adsorbed. Energies are electronic, with no zero-point energy unless they say so. PET-MAD ran with D3 dispersion. The slab is Al80Cu30, with its lowest 60 atoms held, in a cell of 1.83 nm² by 27.5 Å, with a dipole correction. Its k-mesh is 2×2 shifted for structures and 3×3 for energies, which are extrapolated from a Gaussian smearing of 0.2 eV. Each energy had a search for lower electronic states. rev-vdW-DF2's also tested for a magnet, and the other methods have spin only where it found one. In a bond or a structure the slab's atoms are marked (s) and the layer's (l), and z is from the slab's highest atom under the layer alone. Atoms count as bonded within 1.22 times the sum of their covalent radii plus 0.1 Å, and hollows of different stacking aren't told apart. Wavenumbers are with the slab held still, so by the reduced mass the stretch of a bond to one of its atoms is too low, by up to about half where that atom is much the lighter. The layer is held still too, so the stretch of a heavy atom's bond to one of its light atoms can be several times too low. The layer's copies are spectators, and whatever the equation names is added to them. Every structure has that same count, which stay whole on the slab but are arranged anew, and its energy is taken against the layer alone, as its own search arranged it, which needn't be the lowest way. What is added can squeeze the spectators into the rest of a small cell, which can cost more than on a wide face at this coverage. Only a metal atom that is added, bare or in a complex, may bond to spectators, and not if one of its ligands is their like. Any other bond to one counts as another species, and so as another step. Whether such a layer would form, or last at a process's temperature, isn't tested here. Each reactant and product is at its lowest found, in a cell of its own with the whole layer. But Cu(hfac)(vtms)* was sought by landing the free molecule, so a lower form may lie behind a barrier. A path may pass through such a form, and the values still count from the given one.", "the_layer_alone_in_rev-vdW-DF2": {"copies_by_their_bonds": {"C to 1 Al": 3}}, "search": "The learned potential PET-MAD began 32 scans, tried tops in 80 further arrangements of the spectators, and refined the lowest. DFT tried 3 of its lowest paths, and a lower one may exist. Moves between sites, of the spectators too, are taken to be faster than the step.", "known_errors": ["Against 15 barriers of small molecules on Ru, Rh, Ir and NiAl, derived from measurements (three are those of functionals that match molecular beams, one of them RPBE), the mean absolute error was 0.41 eV (46% of the mean size) in rev-vdW-DF2, 0.50 (55%) in r²SCAN+rVV10, 0.35 (39%) in optB88-vdW and 0.16 (18%) in RPBE. On average rev-vdW-DF2 put the 7 from the gas 0.56 eV (77%) too low, the 5 splittings on the surface 0.29 eV (31%) too low and the 3 recombinations 0.28 eV (22%) too high. In rev-vdW-DF2, 29 differences between them of over 0.2 eV (0.87 on average) were 58% off, and 86% had the right sign. So rev-vdW-DF2 missed our pass mark (0.2 eV and 25%, with differences under 50% off and 85% right in sign). RPBE met it. Trends between faces are barely tested. No measured case had a halogen, a precursor or a large ligand, or was on Mo or a silicide.", "In all 26 whole reactions that were checked against tabulated enthalpies (of metal halides, carbonyls and RuO₄), all four methods put the way from the gaseous precursor to the film too far uphill, by a mean 1.6 to 1.9 eV a molecule (47% to 57% of the mean size). Their spread doesn't show this error, and how it's shared among the steps is unknown.", "That check is of clean faces. Among spectators only two values were checked, water's binding among O on Ru and CO's barrier to burning among O on Rh (with 0.44 of a layer, against the measured 0.5), and the mean absolute error was 0.18 eV (20% of the mean size) in rev-vdW-DF2, 0.33 (37%) in r²SCAN+rVV10, 0.18 (21%) in optB88-vdW and 0.27 (30%) in RPBE. These are too few for a pass.", "A lower arrangement may exist. A fragment that is no step's reactant has seldom had such a start.", "Of 161 random states and tops on covered faces, a search twice as long from another seed found one lower by over 0.1 eV for 29 (18%), by 1.12 eV at most, and only a higher one for 25. It found one for 1 of the 2 that had none.", "In 14 random cases with no spin in the narrower cells, VASP's r²SCAN+rVV10 gave the saddles' heights over their two ends within 0.008 eV of this program's on average (1.0% of their mean size), and 0.04 eV at worst."], "outcome": "The top is a saddle that was converged on DFT's forces, with a negative curvature along its mode. DFT relaxations from its two sides gave the structures before and after it. Those could stop at 0.05 eV/Å, so either may be a shelf and no true minimum.", "top_above_the_reactants_eV": {"covered": {"rev-vdW-DF2": 0.24, "r²SCAN+rVV10": 0.35, "optB88-vdW": 0.2, "RPBE": 0.34, "range": "0.15 eV, 53% of their mean size (0.15 eV without RPBE)"}}, "top_above_the_free_molecule_eV": {"covered": {"rev-vdW-DF2": -3.37, "r²SCAN+rVV10": -3.4, "optB88-vdW": -3.89, "RPBE": -0.69, "range": "3.20 eV, 113% of their mean size (0.52 eV without RPBE)", "signs": "agree"}, "clean": {"rev-vdW-DF2": -3.23, "r²SCAN+rVV10": -3.32, "optB88-vdW": -3.6, "RPBE": -1.15}}, "rise_of_the_top_from_the_clean_face_eV": {"rev-vdW-DF2": -0.14, "r²SCAN+rVV10": -0.09, "optB88-vdW": -0.3, "RPBE": 0.46, "range": "0.76 eV, 307% of their mean size (0.21 eV without RPBE)", "signs": "differ, but only by RPBE's"}, "entrance": "PET-MAD pressed the molecule through the layer onto the slab and lifted it off in several ways, and DFT relaxed only the highest point of the lowest one or two, with the height of its centre held and springs that keep its bonds from stretching far, which can raise it. A point whose layer then moved by over 0.8 Å is passed over, so the easiest way in may be lower. It lay 6.5 Å from the slab, and at -0.12 eV against the free molecule in rev-vdW-DF2. So no clear barrier over the gas was seen, but the potential may hide one further in. The layer moved by up to 0.7 Å in that relaxation, so a point further in may lie higher.", "rates": {"about": "By transition-state theory, at kT/h over the highest in free energy of the top and the two sides, with no tunnelling, diffusion or count of equivalent paths. Where two fragments meet, a constant is per site, and is to be multiplied by both coverages. The adsorbate's atoms vibrate harmonically on a rigid slab, with imaginary modes and those under 50 cm⁻¹ raised to that, which understates the entropy of what is loosely bound. They leave out the layer's own vibrations and the entropy of its arrangements. The products apart have no energy here, so no rise to them is counted.", "°C": [200, 300, 400], "forward": {"rev-vdW-DF2_zero_point_change_to_the_top_eV": -0.02, "rev-vdW-DF2_prefactor_over_the_top_at_300_°C_per_s": "4.6e+12", "log10_rate_constant_per_s": {"rev-vdW-DF2": [10.3, 10.7, 11.0], "r²SCAN+rVV10": [9.1, 9.7, 10.2], "optB88-vdW": [10.7, 11.1, 11.3], "RPBE": [9.2, 9.8, 10.3], "range": [1.6, 1.4, 1.1], "range_without_RPBE": [1.6, 1.4, 1.1]}}, "from_the_gas": {"about": "Of an ideal gas that is trapped at every collision, and then either leaves or takes this step, on 15 sites a nm². It assumes a free way to where the path begins, which may be a ready hole in the layer, so the real chance may be orders of magnitude lower.", "collisions_per_site_and_s_at_10_Pa": [4200.0, 3800.0, 3500.0], "log10_chance_per_collision_if_the_way_in_is_free": {"rev-vdW-DF2": [0.0, 0.0, 0.0], "r²SCAN+rVV10": [0.0, 0.0, 0.0], "optB88-vdW": [0.0, 0.0, 0.0], "RPBE": [-0.3, -1.2, -2.0], "range": [0.3, 1.2, 2.0], "range_without_RPBE": [0.0, 0.0, 0.0]}}}, "in_rev-vdW-DF2": {"apart": {"Cu(hfac)(vtms)*": "Cu to 2 Al; O to 1 Al (×2); C to 1 Al"}, "along_the_path": {"before": {"eV_against_the_top_on_the_structures_mesh": -0.18, "parting_Cu1–O20_Å": 2.07, "bonded": "Cu to 2 Al; O to 1 Al (×2); C to 1 Al"}, "top": {"eV_against_the_top_on_the_structures_mesh": 0.0, "parting_Cu1–O20_Å": 2.83, "bonded": "Cu to 2 Al; O to 1 Al (×2); C to 1 Al"}, "after": {"eV_against_the_top_on_the_structures_mesh": -0.31, "parting_Cu1–O20_Å": 4.14, "bonded": "Cu to 4 Al and 2 Cu; O to 1 Al (×2); C to 1 Al"}}, "at_the_top": {"bonds_to_the_slab_Å": {"Cu1–Al(s)": [2.4, 2.5], "O20–Al(s)": [1.81], "C24–Al(s)": [2.16], "O25–Al(s)": [1.8]}, "own_bonds_Å": {"Cu1–C2": 2.12, "Cu1–C5": 2.12, "C2–C5": 1.38, "C5–Si7": 1.9, "Si7–C8": 1.88, "Si7–C12": 1.88, "Si7–C16": 1.88, "O20–C21": 1.34, "C21–C22": 1.36, "C22–C24": 1.48, "C24–O25": 1.42, "C24–C26": 1.53, "C26–F27": 1.37, "C26–F28": 1.37, "C26–F29": 1.36, "C21–C30": 1.52, "C30–F31": 1.35, "C30–F32": 1.37, "C30–F33": 1.37}, "bader_charge_e": -2.8, "bader_charges_e": {"Cu1": -0.38, "C2": -0.12, "C5": -0.72, "Si7": 2.79, "C8": -0.71, "C12": -0.72, "C16": -0.7, "O20": -1.34, "C21": 0.58, "C22": -0.05, "C24": 0.08, "O25": -1.3, "C26": 1.67, "F27": -0.66, "F28": -0.63, "F29": -0.64, "C30": 1.68, "F31": -0.64, "F32": -0.63, "F33": -0.65}, "work_function_eV": {"the_layer_alone": 4.07, "with_it": 4.2}, "wavenumbers_cm-1": "48i 35 38 49 52 55 61 66 70 79 85 91 103 117 119 141 151 155 157 167 172 195 202 207 215 230 237 253 298 299 308 339 346 357 365 372 459 483 497 511 550 561 596 600 609 646 650 665 681 682 683 718 746 757 779 832 834 842 843 859 942 948 972 1009 1012 1022 1039 1069 1093 1143 1165 1224 1228 1233 1239 1243 1344 1356 1390 1391 1399 1406 1411 1417 1500 1588 2915 2920 2939 2985 2992 2999 3010 3011 3012 3020 3025 3094 3100", "to_the_nearest_spectators_Å": ["H3–H(l) 2.30", "F27–H(l) 2.54", "F33–H(l) 2.63"], "structure_Å": "Cu1 0.00 0.00 1.48; C2 -0.52 -0.81 3.37; H3 -0.18 -1.85 3.35; H4 -1.61 -0.66 3.40; C5 0.36 0.23 3.56; H6 -0.09 1.22 3.71; Si7 2.21 0.04 3.93; C8 2.71 -1.75 3.63; H9 3.78 -1.87 3.82; H10 2.52 -2.06 2.58; H11 2.17 -2.45 4.29; C12 3.24 1.20 2.88; H13 4.31 1.09 3.14; H14 2.95 2.25 3.03; H15 3.12 0.97 1.81; C16 2.42 0.48 5.75; H17 2.11 1.52 5.93; H18 3.47 0.39 6.04; H19 1.82 -0.18 6.40; O20 0.49 2.78 1.52; C21 -0.32 3.58 2.24; C22 -1.68 3.58 2.29; H23 -2.12 4.34 2.94; C24 -2.65 2.64 1.70; O25 -2.13 1.37 1.35; C26 -3.77 2.42 2.72; F27 -4.77 1.61 2.24; F28 -3.33 1.82 3.86; F29 -4.36 3.59 3.08; C30 0.45 4.49 3.18; F31 -0.33 5.36 3.86; F32 1.13 3.75 4.11; F33 1.40 5.23 2.54; Al(s) -1.51 0.94 -0.28; Al(s) 1.19 -0.03 -0.60; Al(s) 0.89 3.08 -0.22; Al(s) -3.45 3.32 -0.20; H(l) -1.70 -3.41 2.59; H(l) -4.79 -0.71 3.27; H(l) 3.44 6.67 3.40"}}, "run_times": ["a search for a fragment's layers with the learned potential PET-MAD (266 atoms): 10,090 s on 16 vCPUs (AMD EPYC).", "anneals by molecular dynamics, and relaxations with a learned potential, and not DFT (149 atoms): 92 s on one shared H100.", "relaxations with a learned potential, and not DFT (149 atoms): 2 s on one shared H100.", "rev-vdW-DF2 relaxation of a slab in our DFT code, 5 runs (149 atoms): 176 to 1,263 s each on 16 vCPUs (AMD EPYC, Intel Xeon).", "rev-vdW-DF2 single point on a slab in our DFT code, with a search for lower electronic states, 2 runs (149 atoms): 101 to 293 s each on 16 vCPUs (AMD EPYC, Intel Xeon).", "a search for a fragment's poses with the learned potential PET-MAD (143 atoms): 3,573 s on 16 vCPUs (AMD EPYC).", "a search for a step's saddles with the learned potential PET-MAD, 2 runs (143 to 182 atoms): 2,520 to 2,735 s each on 16 vCPUs (AMD EPYC).", "a search for a fragment's poses among spectators with the learned potential PET-MAD (182 atoms): 3,762 s on 16 vCPUs (AMD EPYC).", "rev-vdW-DF2 search for a saddle and its ends in our DFT code, with the learned potential PET-MAD choosing the steps (182 atoms): 1,622 s on 16 vCPUs (AMD EPYC).", "r²SCAN+rVV10 single point on a slab in our DFT code, with a search for lower electronic states, 2 runs (149 to 182 atoms): 286 to 313 s each on 16 vCPUs (AMD EPYC).", "optB88-vdW single point on a slab in our DFT code, with a search for lower electronic states, 2 runs (149 to 182 atoms): 80 to 99 s each on 16 vCPUs (AMD EPYC, Intel Xeon).", "RPBE single point on a slab in our DFT code, with a search for lower electronic states, 2 runs (149 to 182 atoms): 121 to 129 s each on 16 vCPUs (AMD EPYC).", "a run of our DFT code that needed more memory (182 atoms): 388 s on 16 vCPUs (AMD EPYC).", "rev-vdW-DF2 single point on a slab in our DFT code, with a search for lower electronic states (182 atoms): 199 s on 32 vCPUs (AMD EPYC).", "rev-vdW-DF2 force constants of an adsorbate by finite differences in our DFT code, 6 runs (182 atoms): 751 to 3,385 s each on 16 vCPUs (AMD EPYC, Intel Xeon)."]}